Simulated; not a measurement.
{"formula": "Co3Al2Si", "space_group": "P4/mmm", "property": "plasma frequency and Fermi velocity", "method": {"name": "r²SCAN", "program": "The DFT code and BoltzTraP2 26.3.1", "known_error": "In our tests on 28 metals, its plasma frequencies missed the measured ones by 13% in the median and were mostly too high, most of all in the magnets Fe and FeSn, at 1.7 and 2.6 times the measured."}, "notes": ["BoltzTraP2 interpolated the bands from 300 irreducible k-points. The sums over the Fermi surface are at 300 K, without spin–orbit coupling. The plasma frequency is Drude's, unscreened. All electrons are taken to have one mean free path λ, which isn't calculated. Correlations that make electrons heavier are left out.", "These are the figures of the magnetic order that is given, and can change much with that order.", "The remaining notes are on the crystal's structure and ground state.", "r²SCAN puts the magnetic metals Cr, Fe and Co too low in energy beside many of their compounds, so one that has been made can seem unstable, most of all where that element is among its competing phases.", "r²SCAN can give a metal moments that are too large, or that the real one lacks, and can choose the wrong order."], "structure": {"cell": {"a": 2.793, "c": 8.479}, "sites": [["Co", "1a", 0, 0, 0], ["Co", "2g", 0, 0, 0.3467], ["Al", "2h", 0.5, 0.5, 0.1679], ["Si", "1d", 0.5, 0.5, 0.5]], "relaxed_in": "r²SCAN", "starting_structure": "a calculated one from the Alexandria database"}, "values": {"plasma_frequency_eV": 4.73, "rms_fermi_velocity_1e5_m_per_s": 5.25, "resistivity_times_mean_free_path_1e-16_ohm_m2": 12.8, "lowest_plasma_frequency_eV": 4.3, "highest_plasma_frequency_eV": 4.94, "resistivity_times_mean_free_path_along_best_axis_1e-16_ohm_m2": 11.4, "resistivity_times_mean_free_path_along_worst_axis_1e-16_ohm_m2": 17.0, "spin_polarisation_of_current_percent": 40}, "ground_state": {"method": "r²SCAN", "program": "dft", "energy_above_hull_meV_per_atom": 10, "magnetic_order": "ferromagnetic"}, "notes_on_the_results": {"notes": ["The plasma frequency is 4.94 eV in the ab plane and 4.30 along c, with a root mean square of 4.73.", "The resistivity times λ is 11.4 × 10⁻¹⁶ Ω m² in the ab plane and 17.0 along c, with a harmonic mean of 12.8.", "The mean plasma frequency is 3.96 eV for the majority spin and 2.59 eV for the minority spin, which add in squares. In these sums the two spins have 0.28 and 0.07 states per eV and atom, with root-mean-square velocities of 4.89 and 6.55 × 10⁵ m/s. With one relaxation time, the current's spin polarisation is 40%, in favour of the majority spin."]}, "run_times": {"this_property": ["r²SCAN single point with band energies, 3 runs (6 atoms, 1,568 k-points, spin-polarised): from 8 s (bands at 320 k-points) to 12 s (bands at 300 k-points) on 16 vCPUs (AMD EPYC), summing to 29 s.", "BoltzTraP2, band interpolation and Boltzmann transport, 2 runs (6 atoms, 10 bands): 15 s (126 irreducible k-points) and 17 s (300 irreducible k-points) on 4 vCPUs (Intel Xeon).", "Together these used 9.9 vCPU-minutes."]}}